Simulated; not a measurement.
{"series": "XPS lines: the N vacancy in a stack of Al₀.₂₅Ga₀.₇₅N on GaN(0001), by its depth at interface 2, the N face, (000-1), of GaN against Al₀.₂₅Ga₀.₇₅N", "what_changes": "its depth. The atom with the hole differs too, as each member says", "about": "These values are gathered from the members' own records, and the series may have further members that aren't given here. A pair of members is compared in the methods that have both. The methods disagree on it if two put it in opposite orders, each by more than any stated margin, and it's otherwise too close to tell if one is within that margin. Signs are counted likewise. A percentage is null where the mean size is within the margin. Agreement between methods doesn't show that they're right.", "quantities": [{"quantity": "the change that the defect makes in an atom's Al 2p binding energy, in eV, with the defect in charge 0", "methods_and_checks": ["XPS binding energies by ΔSCF in VASP 6.6.1, with plane waves to 420 eV and PAW potentials, in the screened hybrid HSE06, the meta-GGA r²SCAN and the GGA PBEsol, each self-consistent. A binding energy is the total energy with one core electron taken from one atom, less the ground state's, with the atoms held. The valence electrons relax about the hole. The hole is spherical and has no spin, and the other core electrons are frozen, so there are no multiplets, spin–orbit splittings, satellites or widths. The structures were relaxed beforehand in our DFT code's HSE06. The runs have the one k-point (¼, ¼, ¼). The electron leaves the cell, and the hole's periodic images are removed by this study's own solution of Komsa and Pasquarello's model, with the layers' calculated optical permittivities. That leaves a lone hole at its nearest interface, with the thick layer on each side going on for ever, and with any layer of under 8.5 Å between them as it is. No layer has free carriers. The defect has the lowest form that a search found near its site, from starts that were built by rule or proposed by learned potentials. It's named as it was built, and its bonds show what it became. Only a few of the added and near atoms have a hole. Most near ones were picked for a bond to an added atom or for the largest change of their potential in our DFT code, so they aren't typical. Each charge has the spin that a search for lower electronic states found in our DFT code, and keeps it with the hole. Of the charges that stayed at the defect, those given are up to three that HSE06 has lowest as the Fermi level crosses the gap of GaN, with the one at its top, and the neutral one of a bare O vacancy. None under −4 was tried, and those over +4 only for some impurities and added protons. The defect's own images are removed by that model too, with static permittivities, and its cell is lined up with the clean stack at the far atoms. Each binding energy is calculated as a difference from the same line in a gas, and put on an absolute scale by the measured Al 2p at 79.33 eV in Al(C₅H₇O₂)₃ (as given in Schaaf, Lawrence Berkeley Laboratory preprint LBL-4176, 1975, on an old scale that is probably about 0.2 eV low). A shift uses no measured value. The valence edge of GaN is its bulk's, at the layer's middle in the clean stack, in each functional's own bands, and a crystal's includes spin–orbit coupling. Its distance from this cell's last filled level is our DFT code's, with r²SCAN's for PBEsol. A measurement from the Fermi level is higher by that level's height over the edge. Against measurements, this study's HSE06 values (r²SCAN's at metals) were off on average by 0.32 eV (28.4%) in 55 shifts of atoms at interfaces or defects (with the right sign in 50 of the 51 of 0.3 eV or more), 0.33 eV (12.1%) in 16 shifts between layers (with the right sign in 16 of the 16 of 0.3 eV or more) and 0.42 eV (42% of a typical shift of 1 eV) in 38 lines counted from another element's or from a metal's Fermi level. Our marks are 25% with nine right signs in ten for each of the first two groups, and 0.5 eV for the third. By those, the first misses. Without GeO₂'s values, whose miss led us to change Ge's PAW file, the first group was 0.29 eV (26.6%) off, and the first misses. 49 more measured values have no calculated one. A measured peak's assignment to a bonding is itself often inferred, and some were measured on another shell, as Ga's and Ge's 3d. As a test of the frozen core, HSE06's shifts between gas molecules were set against all-electron ΔSCF in PySCF: Al 2p was, on average over 2 shifts, 0.15 eV (12%) off. Each value is one atom's, in one small model, and atoms of one bonding differ by a few tenths of an eV in a glass. The core is frozen but for the hole."], "members": [{"member": "a vacancy of N (built at N230), 6.1 Å into the Al₀.₂₅Ga₀.₇₅N from interface 1: Al242, 1.9 Å from the defect's centre, with bonds to three N", "note": "In HSE06, r²SCAN and PBEsol the hole on Al242 in charge 0 moves the unpaired electrons among the defect's atoms, which is counted in its screening, though sudden photoemission need not do that.", "HSE06": 0.02, "r²SCAN": -0.01, "PBEsol": 0.04}, {"member": "a vacancy of N (built at N266), 4.1 Å into the Al₀.₂₅Ga₀.₇₅N from interface 2: Al274, 1.9 Å from the defect's centre, with bonds to three N", "note": "In HSE06, r²SCAN and PBEsol the hole on Al274 in charge 0 moves the unpaired electrons among the defect's atoms, which is counted in its screening, though sudden photoemission need not do that.", "HSE06": 0.02, "r²SCAN": -0.01, "PBEsol": 0.04}, {"member": "a vacancy of N (built at N294), 1.6 Å into the Al₀.₂₅Ga₀.₇₅N from interface 2: Al306, 1.9 Å from the defect's centre, with bonds to three N", "note": "In HSE06, r²SCAN and PBEsol the hole on Al306 in charge 0 moves the unpaired electrons among the defect's atoms, which is counted in its screening, though sudden photoemission need not do that.", "HSE06": 0.0, "r²SCAN": -0.03, "PBEsol": 0.03}, {"member": "a vacancy of N (built at N3), 0.9 Å into the GaN from interface 2: Al307, 1.9 Å from the defect's centre, with bonds to three N", "note": "In HSE06, r²SCAN and PBEsol the hole on Al307 in charge 0 moves the unpaired electrons among the defect's atoms, which is counted in its screening, though sudden photoemission need not do that.", "HSE06": 0.04, "r²SCAN": 0.01, "PBEsol": 0.09}], "agreement": {"margin": 0.1, "all methods": {"on_each_member's_sign": {"agree": 0, "disagree": 0, "too_close_to_tell": 4}, "on_each_pair's_order": {"agree": 0, "disagree": 0, "too_close_to_tell": 6}}, "r²SCAN against HSE06": {"on_each_member's_sign": {"agree": 0, "disagree": 0, "too_close_to_tell": 4}, "on_each_pair's_order": {"agree": 0, "disagree": 0, "too_close_to_tell": 6}, "mean_difference": -0.03, "mean_absolute_difference_as_percent_of_the_mean_size": null, "mean_absolute_difference_in_changes_between_members_as_percent_of_their_mean_size": null}, "PBEsol against HSE06": {"on_each_member's_sign": {"agree": 0, "disagree": 0, "too_close_to_tell": 4}, "on_each_pair's_order": {"agree": 0, "disagree": 0, "too_close_to_tell": 6}, "mean_difference": 0.03, "mean_absolute_difference_as_percent_of_the_mean_size": null, "mean_absolute_difference_in_changes_between_members_as_percent_of_their_mean_size": null}}}, {"quantity": "the change that the defect makes in an atom's Al 2p binding energy, in eV, with the defect in charge +1", "methods_and_checks": ["XPS binding energies by ΔSCF in VASP 6.6.1, with plane waves to 420 eV and PAW potentials, in the screened hybrid HSE06, the meta-GGA r²SCAN and the GGA PBEsol, each self-consistent. A binding energy is the total energy with one core electron taken from one atom, less the ground state's, with the atoms held. The valence electrons relax about the hole. The hole is spherical and has no spin, and the other core electrons are frozen, so there are no multiplets, spin–orbit splittings, satellites or widths. The structures were relaxed beforehand in our DFT code's HSE06. The runs have the one k-point (¼, ¼, ¼). The electron leaves the cell, and the hole's periodic images are removed by this study's own solution of Komsa and Pasquarello's model, with the layers' calculated optical permittivities. That leaves a lone hole at its nearest interface, with the thick layer on each side going on for ever, and with any layer of under 8.5 Å between them as it is. No layer has free carriers. The defect has the lowest form that a search found near its site, from starts that were built by rule or proposed by learned potentials. It's named as it was built, and its bonds show what it became. Only a few of the added and near atoms have a hole. Most near ones were picked for a bond to an added atom or for the largest change of their potential in our DFT code, so they aren't typical. Each charge has the spin that a search for lower electronic states found in our DFT code, and keeps it with the hole. Of the charges that stayed at the defect, those given are up to three that HSE06 has lowest as the Fermi level crosses the gap of GaN, with the one at its top, and the neutral one of a bare O vacancy. None under −4 was tried, and those over +4 only for some impurities and added protons. The defect's own images are removed by that model too, with static permittivities, and its cell is lined up with the clean stack at the far atoms. Each binding energy is calculated as a difference from the same line in a gas, and put on an absolute scale by the measured Al 2p at 79.33 eV in Al(C₅H₇O₂)₃ (as given in Schaaf, Lawrence Berkeley Laboratory preprint LBL-4176, 1975, on an old scale that is probably about 0.2 eV low). A shift uses no measured value. The valence edge of GaN is its bulk's, at the layer's middle in the clean stack, in each functional's own bands, and a crystal's includes spin–orbit coupling. Its distance from this cell's last filled level is our DFT code's, with r²SCAN's for PBEsol. A measurement from the Fermi level is higher by that level's height over the edge. Against measurements, this study's HSE06 values (r²SCAN's at metals) were off on average by 0.32 eV (28.4%) in 55 shifts of atoms at interfaces or defects (with the right sign in 50 of the 51 of 0.3 eV or more), 0.33 eV (12.1%) in 16 shifts between layers (with the right sign in 16 of the 16 of 0.3 eV or more) and 0.42 eV (42% of a typical shift of 1 eV) in 38 lines counted from another element's or from a metal's Fermi level. Our marks are 25% with nine right signs in ten for each of the first two groups, and 0.5 eV for the third. By those, the first misses. Without GeO₂'s values, whose miss led us to change Ge's PAW file, the first group was 0.29 eV (26.6%) off, and the first misses. 49 more measured values have no calculated one. A measured peak's assignment to a bonding is itself often inferred, and some were measured on another shell, as Ga's and Ge's 3d. As a test of the frozen core, HSE06's shifts between gas molecules were set against all-electron ΔSCF in PySCF: Al 2p was, on average over 2 shifts, 0.15 eV (12%) off. Each value is one atom's, in one small model, and atoms of one bonding differ by a few tenths of an eV in a glass. The core is frozen but for the hole."], "members": [{"member": "a vacancy of N (built at N230), 6.1 Å into the Al₀.₂₅Ga₀.₇₅N from interface 1: Al242, 2.0 Å from the defect's centre, with bonds to three N", "HSE06": 0.83, "r²SCAN": 0.74, "PBEsol": 0.73}, {"member": "a vacancy of N (built at N266), 4.1 Å into the Al₀.₂₅Ga₀.₇₅N from interface 2: Al274, 2.0 Å from the defect's centre, with bonds to three N", "HSE06": 0.82, "r²SCAN": 0.73, "PBEsol": 0.72}, {"member": "a vacancy of N (built at N294), 1.6 Å into the Al₀.₂₅Ga₀.₇₅N from interface 2: Al306, 2.1 Å from the defect's centre, with bonds to three N", "HSE06": 0.83, "r²SCAN": 0.74, "PBEsol": 0.72}, {"member": "a vacancy of N (built at N3), 0.9 Å into the GaN from interface 2: Al307, 2.1 Å from the defect's centre, with bonds to three N", "HSE06": 0.88, "r²SCAN": 0.78, "PBEsol": 0.77}], "agreement": {"margin": 0.1, "all methods": {"on_each_member's_sign": {"agree": 4, "disagree": 0}, "on_each_pair's_order": {"agree": 0, "disagree": 0, "too_close_to_tell": 6}}, "r²SCAN against HSE06": {"on_each_member's_sign": {"agree": 4, "disagree": 0}, "on_each_pair's_order": {"agree": 0, "disagree": 0, "too_close_to_tell": 6}, "mean_difference": -0.0925, "mean_absolute_difference_as_percent_of_the_mean_size": 11.0, "mean_absolute_difference_in_changes_between_members_as_percent_of_their_mean_size": null}, "PBEsol against HSE06": {"on_each_member's_sign": {"agree": 4, "disagree": 0}, "on_each_pair's_order": {"agree": 0, "disagree": 0, "too_close_to_tell": 6}, "mean_difference": -0.105, "mean_absolute_difference_as_percent_of_the_mean_size": 12.5, "mean_absolute_difference_in_changes_between_members_as_percent_of_their_mean_size": null}}}, {"quantity": "the change that the defect makes in an atom's Al 2p binding energy, in eV, with the defect in charge +3", "methods_and_checks": ["XPS binding energies by ΔSCF in VASP 6.6.1, with plane waves to 420 eV and PAW potentials, in the screened hybrid HSE06, the meta-GGA r²SCAN and the GGA PBEsol, each self-consistent. A binding energy is the total energy with one core electron taken from one atom, less the ground state's, with the atoms held. The valence electrons relax about the hole. The hole is spherical and has no spin, and the other core electrons are frozen, so there are no multiplets, spin–orbit splittings, satellites or widths. The structures were relaxed beforehand in our DFT code's HSE06. The runs have the one k-point (¼, ¼, ¼). The electron leaves the cell, and the hole's periodic images are removed by this study's own solution of Komsa and Pasquarello's model, with the layers' calculated optical permittivities. That leaves a lone hole at its nearest interface, with the thick layer on each side going on for ever, and with any layer of under 8.5 Å between them as it is. No layer has free carriers. The defect has the lowest form that a search found near its site, from starts that were built by rule or proposed by learned potentials. It's named as it was built, and its bonds show what it became. Only a few of the added and near atoms have a hole. Most near ones were picked for a bond to an added atom or for the largest change of their potential in our DFT code, so they aren't typical. Each charge has the spin that a search for lower electronic states found in our DFT code, and keeps it with the hole. Of the charges that stayed at the defect, those given are up to three that HSE06 has lowest as the Fermi level crosses the gap of GaN, with the one at its top, and the neutral one of a bare O vacancy. None under −4 was tried, and those over +4 only for some impurities and added protons. The defect's own images are removed by that model too, with static permittivities, and its cell is lined up with the clean stack at the far atoms. Each binding energy is calculated as a difference from the same line in a gas, and put on an absolute scale by the measured Al 2p at 79.33 eV in Al(C₅H₇O₂)₃ (as given in Schaaf, Lawrence Berkeley Laboratory preprint LBL-4176, 1975, on an old scale that is probably about 0.2 eV low). A shift uses no measured value. The valence edge of GaN is its bulk's, at the layer's middle in the clean stack, in each functional's own bands, and a crystal's includes spin–orbit coupling. Its distance from this cell's last filled level is our DFT code's, with r²SCAN's for PBEsol. A measurement from the Fermi level is higher by that level's height over the edge. Against measurements, this study's HSE06 values (r²SCAN's at metals) were off on average by 0.32 eV (28.4%) in 55 shifts of atoms at interfaces or defects (with the right sign in 50 of the 51 of 0.3 eV or more), 0.33 eV (12.1%) in 16 shifts between layers (with the right sign in 16 of the 16 of 0.3 eV or more) and 0.42 eV (42% of a typical shift of 1 eV) in 38 lines counted from another element's or from a metal's Fermi level. Our marks are 25% with nine right signs in ten for each of the first two groups, and 0.5 eV for the third. By those, the first misses. Without GeO₂'s values, whose miss led us to change Ge's PAW file, the first group was 0.29 eV (26.6%) off, and the first misses. 49 more measured values have no calculated one. A measured peak's assignment to a bonding is itself often inferred, and some were measured on another shell, as Ga's and Ge's 3d. As a test of the frozen core, HSE06's shifts between gas molecules were set against all-electron ΔSCF in PySCF: Al 2p was, on average over 2 shifts, 0.15 eV (12%) off. Each value is one atom's, in one small model, and atoms of one bonding differ by a few tenths of an eV in a glass. The core is frozen but for the hole."], "members": [{"member": "a vacancy of N (built at N230), 6.1 Å into the Al₀.₂₅Ga₀.₇₅N from interface 1: Al242, 2.4 Å from the defect's centre, with bonds to three N", "HSE06": 1.83, "r²SCAN": 1.69, "PBEsol": 1.61}, {"member": "a vacancy of N (built at N266), 4.1 Å into the Al₀.₂₅Ga₀.₇₅N from interface 2: Al274, 2.4 Å from the defect's centre, with bonds to three N", "HSE06": 1.82, "r²SCAN": 1.67, "PBEsol": 1.59}, {"member": "a vacancy of N (built at N294), 1.6 Å into the Al₀.₂₅Ga₀.₇₅N from interface 2: Al306, 2.4 Å from the defect's centre, with bonds to three N", "HSE06": 1.83, "r²SCAN": 1.66, "PBEsol": 1.6}, {"member": "a vacancy of N (built at N3), 0.9 Å into the GaN from interface 2: Al307, 2.7 Å from the defect's centre, with bonds to four N", "HSE06": 1.64, "r²SCAN": 1.55, "PBEsol": 1.45}], "agreement": {"margin": 0.1, "all methods": {"on_each_member's_sign": {"agree": 4, "disagree": 0}, "on_each_pair's_order": {"agree": 3, "disagree": 0, "too_close_to_tell": 3}}, "r²SCAN against HSE06": {"on_each_member's_sign": {"agree": 4, "disagree": 0}, "on_each_pair's_order": {"agree": 3, "disagree": 0, "too_close_to_tell": 3}, "mean_difference": -0.138, "mean_absolute_difference_as_percent_of_the_mean_size": 7.7, "mean_absolute_difference_in_changes_between_members_as_percent_of_their_mean_size": null}, "PBEsol against HSE06": {"on_each_member's_sign": {"agree": 4, "disagree": 0}, "on_each_pair's_order": {"agree": 3, "disagree": 0, "too_close_to_tell": 3}, "mean_difference": -0.217, "mean_absolute_difference_as_percent_of_the_mean_size": 12.2, "mean_absolute_difference_in_changes_between_members_as_percent_of_their_mean_size": null}}}, {"quantity": "the change that the defect makes in an atom's Ga 2p binding energy, in eV, with the defect in charge 0", "methods_and_checks": ["XPS binding energies by ΔSCF in VASP 6.6.1, with plane waves to 420 eV and PAW potentials, in the screened hybrid HSE06, the meta-GGA r²SCAN and the GGA PBEsol, each self-consistent. A binding energy is the total energy with one core electron taken from one atom, less the ground state's, with the atoms held. The valence electrons relax about the hole. The hole is spherical and has no spin, and the other core electrons are frozen, so there are no multiplets, spin–orbit splittings, satellites or widths. The structures were relaxed beforehand in our DFT code's HSE06. The runs have the one k-point (¼, ¼, ¼). The electron leaves the cell, and the hole's periodic images are removed by this study's own solution of Komsa and Pasquarello's model, with the layers' calculated optical permittivities. That leaves a lone hole at its nearest interface, with the thick layer on each side going on for ever, and with any layer of under 8.5 Å between them as it is. No layer has free carriers. The defect has the lowest form that a search found near its site, from starts that were built by rule or proposed by learned potentials. It's named as it was built, and its bonds show what it became. Only a few of the added and near atoms have a hole. Most near ones were picked for a bond to an added atom or for the largest change of their potential in our DFT code, so they aren't typical. Each charge has the spin that a search for lower electronic states found in our DFT code, and keeps it with the hole. Of the charges that stayed at the defect, those given are up to three that HSE06 has lowest as the Fermi level crosses the gap of GaN, with the one at its top, and the neutral one of a bare O vacancy. None under −4 was tried, and those over +4 only for some impurities and added protons. The defect's own images are removed by that model too, with static permittivities, and its cell is lined up with the clean stack at the far atoms. Each binding energy is calculated as a difference from the same line in a gas. A shift uses no measured value. The valence edge of GaN is its bulk's, at the layer's middle in the clean stack, in each functional's own bands, and a crystal's includes spin–orbit coupling. Its distance from this cell's last filled level is our DFT code's, with r²SCAN's for PBEsol. A measurement from the Fermi level is higher by that level's height over the edge. Against measurements, this study's HSE06 values (r²SCAN's at metals) were off on average by 0.32 eV (28.4%) in 55 shifts of atoms at interfaces or defects (with the right sign in 50 of the 51 of 0.3 eV or more), 0.33 eV (12.1%) in 16 shifts between layers (with the right sign in 16 of the 16 of 0.3 eV or more) and 0.42 eV (42% of a typical shift of 1 eV) in 38 lines counted from another element's or from a metal's Fermi level. Our marks are 25% with nine right signs in ten for each of the first two groups, and 0.5 eV for the third. By those, the first misses. Without GeO₂'s values, whose miss led us to change Ge's PAW file, the first group was 0.29 eV (26.6%) off, and the first misses. 49 more measured values have no calculated one. A measured peak's assignment to a bonding is itself often inferred, and some were measured on another shell, as Ga's and Ge's 3d. Of the shifts in the first two groups, Ga's 6 were 0.39 eV (55%) off, too small. As a test of the frozen core, HSE06's shifts between gas molecules were set against all-electron ΔSCF in PySCF: Ga 2p was, on average over 2 shifts, 0.08 eV (5%) too large. Each value is one atom's, in one small model, and atoms of one bonding differ by a few tenths of an eV in a glass. The core is frozen but for the hole."], "members": [{"member": "a vacancy of N (built at N230), 6.1 Å into the Al₀.₂₅Ga₀.₇₅N from interface 1: Ga256, 1.9 Å from the defect's centre, with bonds to three N", "HSE06": -0.3, "r²SCAN": -0.32, "PBEsol": -0.3}, {"member": "a vacancy of N (built at N266), 4.1 Å into the Al₀.₂₅Ga₀.₇₅N from interface 2: Ga278, 1.9 Å from the defect's centre, with bonds to three N", "HSE06": -0.29, "r²SCAN": -0.31, "PBEsol": -0.29}, {"member": "a vacancy of N (built at N294), 1.6 Å into the Al₀.₂₅Ga₀.₇₅N from interface 2: Ga320, 1.9 Å from the defect's centre, with bonds to three N", "HSE06": -0.3, "r²SCAN": -0.32, "PBEsol": -0.3}, {"member": "a vacancy of N (built at N3), 0.9 Å into the GaN from interface 2: Ga31, 1.9 Å from the defect's centre, with bonds to three N", "HSE06": -0.27, "r²SCAN": -0.28, "PBEsol": -0.24}, {"member": "a vacancy of N (built at N39), 3.6 Å into the GaN from interface 2: Ga51, 1.9 Å from the defect's centre, with bonds to three N", "note": "In HSE06, r²SCAN and PBEsol the hole on Ga51 in charge 0 moves the unpaired electrons among the defect's atoms, which is counted in its screening, though sudden photoemission need not do that.", "HSE06": -0.21, "r²SCAN": -0.23, "PBEsol": -0.21}, {"member": "a vacancy of N (built at N67), 6.2 Å into the GaN from interface 2: Ga87, 1.9 Å from the defect's centre, with bonds to three N", "note": "In HSE06 and r²SCAN the hole on Ga87 in charge 0 moves the unpaired electrons among the defect's atoms, which is counted in its screening, though sudden photoemission need not do that.", "HSE06": -0.24, "r²SCAN": -0.26, "PBEsol": -0.22}], "agreement": {"margin": 0.1, "all methods": {"on_each_member's_sign": {"agree": 6, "disagree": 0}, "on_each_pair's_order": {"agree": 0, "disagree": 0, "too_close_to_tell": 15}}, "r²SCAN against HSE06": {"on_each_member's_sign": {"agree": 6, "disagree": 0}, "on_each_pair's_order": {"agree": 0, "disagree": 0, "too_close_to_tell": 15}, "mean_difference": -0.0183, "mean_absolute_difference_as_percent_of_the_mean_size": 6.8, "mean_absolute_difference_in_changes_between_members_as_percent_of_their_mean_size": null}, "PBEsol against HSE06": {"on_each_member's_sign": {"agree": 6, "disagree": 0}, "on_each_pair's_order": {"agree": 0, "disagree": 0, "too_close_to_tell": 15}, "mean_difference": 0.00833, "mean_absolute_difference_as_percent_of_the_mean_size": 3.1, "mean_absolute_difference_in_changes_between_members_as_percent_of_their_mean_size": null}}}, {"quantity": "the change that the defect makes in an atom's Ga 2p binding energy, in eV, with the defect in charge +1", "methods_and_checks": ["XPS binding energies by ΔSCF in VASP 6.6.1, with plane waves to 420 eV and PAW potentials, in the screened hybrid HSE06, the meta-GGA r²SCAN and the GGA PBEsol, each self-consistent. A binding energy is the total energy with one core electron taken from one atom, less the ground state's, with the atoms held. The valence electrons relax about the hole. The hole is spherical and has no spin, and the other core electrons are frozen, so there are no multiplets, spin–orbit splittings, satellites or widths. The structures were relaxed beforehand in our DFT code's HSE06. The runs have the one k-point (¼, ¼, ¼). The electron leaves the cell, and the hole's periodic images are removed by this study's own solution of Komsa and Pasquarello's model, with the layers' calculated optical permittivities. That leaves a lone hole at its nearest interface, with the thick layer on each side going on for ever, and with any layer of under 8.5 Å between them as it is. No layer has free carriers. The defect has the lowest form that a search found near its site, from starts that were built by rule or proposed by learned potentials. It's named as it was built, and its bonds show what it became. Only a few of the added and near atoms have a hole. Most near ones were picked for a bond to an added atom or for the largest change of their potential in our DFT code, so they aren't typical. Each charge has the spin that a search for lower electronic states found in our DFT code, and keeps it with the hole. Of the charges that stayed at the defect, those given are up to three that HSE06 has lowest as the Fermi level crosses the gap of GaN, with the one at its top, and the neutral one of a bare O vacancy. None under −4 was tried, and those over +4 only for some impurities and added protons. The defect's own images are removed by that model too, with static permittivities, and its cell is lined up with the clean stack at the far atoms. Each binding energy is calculated as a difference from the same line in a gas. A shift uses no measured value. The valence edge of GaN is its bulk's, at the layer's middle in the clean stack, in each functional's own bands, and a crystal's includes spin–orbit coupling. Its distance from this cell's last filled level is our DFT code's, with r²SCAN's for PBEsol. A measurement from the Fermi level is higher by that level's height over the edge. Against measurements, this study's HSE06 values (r²SCAN's at metals) were off on average by 0.32 eV (28.4%) in 55 shifts of atoms at interfaces or defects (with the right sign in 50 of the 51 of 0.3 eV or more), 0.33 eV (12.1%) in 16 shifts between layers (with the right sign in 16 of the 16 of 0.3 eV or more) and 0.42 eV (42% of a typical shift of 1 eV) in 38 lines counted from another element's or from a metal's Fermi level. Our marks are 25% with nine right signs in ten for each of the first two groups, and 0.5 eV for the third. By those, the first misses. Without GeO₂'s values, whose miss led us to change Ge's PAW file, the first group was 0.29 eV (26.6%) off, and the first misses. 49 more measured values have no calculated one. A measured peak's assignment to a bonding is itself often inferred, and some were measured on another shell, as Ga's and Ge's 3d. Of the shifts in the first two groups, Ga's 6 were 0.39 eV (55%) off, too small. As a test of the frozen core, HSE06's shifts between gas molecules were set against all-electron ΔSCF in PySCF: Ga 2p was, on average over 2 shifts, 0.08 eV (5%) too large. Each value is one atom's, in one small model, and atoms of one bonding differ by a few tenths of an eV in a glass. The core is frozen but for the hole."], "members": [{"member": "a vacancy of N (built at N230), 6.1 Å into the Al₀.₂₅Ga₀.₇₅N from interface 1: Ga256, 2.0 Å from the defect's centre, with bonds to three N", "HSE06": 0.56, "r²SCAN": 0.49, "PBEsol": 0.47}, {"member": "a vacancy of N (built at N266), 4.1 Å into the Al₀.₂₅Ga₀.₇₅N from interface 2: Ga278, 2.0 Å from the defect's centre, with bonds to three N", "HSE06": 0.57, "r²SCAN": 0.5, "PBEsol": 0.47}, {"member": "a vacancy of N (built at N294), 1.6 Å into the Al₀.₂₅Ga₀.₇₅N from interface 2: Ga320, 2.0 Å from the defect's centre, with bonds to three N", "HSE06": 0.57, "r²SCAN": 0.49, "PBEsol": 0.47}, {"member": "a vacancy of N (built at N3), 0.9 Å into the GaN from interface 2: Ga31, 2.0 Å from the defect's centre, with bonds to three N", "HSE06": 0.56, "r²SCAN": 0.49, "PBEsol": 0.45}, {"member": "a vacancy of N (built at N39), 3.6 Å into the GaN from interface 2: Ga51, 2.0 Å from the defect's centre, with bonds to three N", "HSE06": 0.61, "r²SCAN": 0.54, "PBEsol": 0.51}, {"member": "a vacancy of N (built at N67), 6.2 Å into the GaN from interface 2: Ga87, 2.0 Å from the defect's centre, with bonds to three N", "HSE06": 0.62, "r²SCAN": 0.54, "PBEsol": 0.52}], "agreement": {"margin": 0.1, "all methods": {"on_each_member's_sign": {"agree": 6, "disagree": 0}, "on_each_pair's_order": {"agree": 0, "disagree": 0, "too_close_to_tell": 15}}, "r²SCAN against HSE06": {"on_each_member's_sign": {"agree": 6, "disagree": 0}, "on_each_pair's_order": {"agree": 0, "disagree": 0, "too_close_to_tell": 15}, "mean_difference": -0.0733, "mean_absolute_difference_as_percent_of_the_mean_size": 12.6, "mean_absolute_difference_in_changes_between_members_as_percent_of_their_mean_size": null}, "PBEsol against HSE06": {"on_each_member's_sign": {"agree": 6, "disagree": 0}, "on_each_pair's_order": {"agree": 0, "disagree": 0, "too_close_to_tell": 15}, "mean_difference": -0.1, "mean_absolute_difference_as_percent_of_the_mean_size": 17.2, "mean_absolute_difference_in_changes_between_members_as_percent_of_their_mean_size": null}}}, {"quantity": "the change that the defect makes in an atom's Ga 2p binding energy, in eV, with the defect in charge +3", "methods_and_checks": ["XPS binding energies by ΔSCF in VASP 6.6.1, with plane waves to 420 eV and PAW potentials, in the screened hybrid HSE06, the meta-GGA r²SCAN and the GGA PBEsol, each self-consistent. A binding energy is the total energy with one core electron taken from one atom, less the ground state's, with the atoms held. The valence electrons relax about the hole. The hole is spherical and has no spin, and the other core electrons are frozen, so there are no multiplets, spin–orbit splittings, satellites or widths. The structures were relaxed beforehand in our DFT code's HSE06. The runs have the one k-point (¼, ¼, ¼). The electron leaves the cell, and the hole's periodic images are removed by this study's own solution of Komsa and Pasquarello's model, with the layers' calculated optical permittivities. That leaves a lone hole at its nearest interface, with the thick layer on each side going on for ever, and with any layer of under 8.5 Å between them as it is. No layer has free carriers. The defect has the lowest form that a search found near its site, from starts that were built by rule or proposed by learned potentials. It's named as it was built, and its bonds show what it became. Only a few of the added and near atoms have a hole. Most near ones were picked for a bond to an added atom or for the largest change of their potential in our DFT code, so they aren't typical. Each charge has the spin that a search for lower electronic states found in our DFT code, and keeps it with the hole. Of the charges that stayed at the defect, those given are up to three that HSE06 has lowest as the Fermi level crosses the gap of GaN, with the one at its top, and the neutral one of a bare O vacancy. None under −4 was tried, and those over +4 only for some impurities and added protons. The defect's own images are removed by that model too, with static permittivities, and its cell is lined up with the clean stack at the far atoms. Each binding energy is calculated as a difference from the same line in a gas. A shift uses no measured value. The valence edge of GaN is its bulk's, at the layer's middle in the clean stack, in each functional's own bands, and a crystal's includes spin–orbit coupling. Its distance from this cell's last filled level is our DFT code's, with r²SCAN's for PBEsol. A measurement from the Fermi level is higher by that level's height over the edge. Against measurements, this study's HSE06 values (r²SCAN's at metals) were off on average by 0.32 eV (28.4%) in 55 shifts of atoms at interfaces or defects (with the right sign in 50 of the 51 of 0.3 eV or more), 0.33 eV (12.1%) in 16 shifts between layers (with the right sign in 16 of the 16 of 0.3 eV or more) and 0.42 eV (42% of a typical shift of 1 eV) in 38 lines counted from another element's or from a metal's Fermi level. Our marks are 25% with nine right signs in ten for each of the first two groups, and 0.5 eV for the third. By those, the first misses. Without GeO₂'s values, whose miss led us to change Ge's PAW file, the first group was 0.29 eV (26.6%) off, and the first misses. 49 more measured values have no calculated one. A measured peak's assignment to a bonding is itself often inferred, and some were measured on another shell, as Ga's and Ge's 3d. Of the shifts in the first two groups, Ga's 6 were 0.39 eV (55%) off, too small. As a test of the frozen core, HSE06's shifts between gas molecules were set against all-electron ΔSCF in PySCF: Ga 2p was, on average over 2 shifts, 0.08 eV (5%) too large. Each value is one atom's, in one small model, and atoms of one bonding differ by a few tenths of an eV in a glass. The core is frozen but for the hole."], "members": [{"member": "a vacancy of N (built at N230), 6.1 Å into the Al₀.₂₅Ga₀.₇₅N from interface 1: Ga256, 2.4 Å from the defect's centre, with bonds to three N", "HSE06": 1.94}, {"member": "a vacancy of N (built at N266), 4.1 Å into the Al₀.₂₅Ga₀.₇₅N from interface 2: Ga278, 2.4 Å from the defect's centre, with bonds to three N", "HSE06": 1.96}, {"member": "a vacancy of N (built at N294), 1.6 Å into the Al₀.₂₅Ga₀.₇₅N from interface 2: Ga320, 2.4 Å from the defect's centre, with bonds to three N", "HSE06": 1.93}, {"member": "a vacancy of N (built at N3), 0.9 Å into the GaN from interface 2: Ga31, 2.4 Å from the defect's centre, with bonds to three N", "HSE06": 1.92, "r²SCAN": 1.74, "PBEsol": 1.68}, {"member": "a vacancy of N (built at N39), 3.6 Å into the GaN from interface 2: Ga51, 2.4 Å from the defect's centre, with bonds to three N", "HSE06": 1.96, "r²SCAN": 1.78, "PBEsol": 1.7}, {"member": "a vacancy of N (built at N67), 6.2 Å into the GaN from interface 2: Ga87, 2.4 Å from the defect's centre, with bonds to three N", "HSE06": 1.96, "r²SCAN": 1.8, "PBEsol": 1.7}], "agreement": {"margin": 0.1, "all methods": {"on_each_member's_sign": {"agree": 3, "disagree": 0}, "on_each_pair's_order": {"agree": 0, "disagree": 0, "too_close_to_tell": 3}}, "r²SCAN against HSE06": {"on_each_member's_sign": {"agree": 3, "disagree": 0}, "on_each_pair's_order": {"agree": 0, "disagree": 0, "too_close_to_tell": 3}, "mean_difference": -0.173, "mean_absolute_difference_as_percent_of_the_mean_size": 8.9, "mean_absolute_difference_in_changes_between_members_as_percent_of_their_mean_size": null}, "PBEsol against HSE06": {"on_each_member's_sign": {"agree": 3, "disagree": 0}, "on_each_pair's_order": {"agree": 0, "disagree": 0, "too_close_to_tell": 3}, "mean_difference": -0.253, "mean_absolute_difference_as_percent_of_the_mean_size": 13.0, "mean_absolute_difference_in_changes_between_members_as_percent_of_their_mean_size": null}}}, {"quantity": "the change that the defect makes in an atom's N 1s binding energy, in eV, with the defect in charge 0", "methods_and_checks": ["XPS binding energies by ΔSCF in VASP 6.6.1, with plane waves to 420 eV and PAW potentials, in the screened hybrid HSE06, the meta-GGA r²SCAN and the GGA PBEsol, each self-consistent. A binding energy is the total energy with one core electron taken from one atom, less the ground state's, with the atoms held. The valence electrons relax about the hole. The hole is spherical and has no spin, and the other core electrons are frozen, so there are no multiplets, spin–orbit splittings, satellites or widths. The structures were relaxed beforehand in our DFT code's HSE06. The runs have the one k-point (¼, ¼, ¼). The electron leaves the cell, and the hole's periodic images are removed by this study's own solution of Komsa and Pasquarello's model, with the layers' calculated optical permittivities. That leaves a lone hole at its nearest interface, with the thick layer on each side going on for ever, and with any layer of under 8.5 Å between them as it is. No layer has free carriers. The defect has the lowest form that a search found near its site, from starts that were built by rule or proposed by learned potentials. It's named as it was built, and its bonds show what it became. Only a few of the added and near atoms have a hole. Most near ones were picked for a bond to an added atom or for the largest change of their potential in our DFT code, so they aren't typical. Each charge has the spin that a search for lower electronic states found in our DFT code, and keeps it with the hole. Of the charges that stayed at the defect, those given are up to three that HSE06 has lowest as the Fermi level crosses the gap of GaN, with the one at its top, and the neutral one of a bare O vacancy. None under −4 was tried, and those over +4 only for some impurities and added protons. The defect's own images are removed by that model too, with static permittivities, and its cell is lined up with the clean stack at the far atoms. Each binding energy is calculated as a difference from the same line in a gas, and put on an absolute scale by the measured N 1s at 405.56 eV in NH₃ (as given in Huang, J. Chem. Theory Comput., 20, 7990, 2024). A shift uses no measured value. The valence edge of GaN is its bulk's, at the layer's middle in the clean stack, in each functional's own bands, and a crystal's includes spin–orbit coupling. Its distance from this cell's last filled level is our DFT code's, with r²SCAN's for PBEsol. A measurement from the Fermi level is higher by that level's height over the edge. Against measurements, this study's HSE06 values (r²SCAN's at metals) were off on average by 0.32 eV (28.4%) in 55 shifts of atoms at interfaces or defects (with the right sign in 50 of the 51 of 0.3 eV or more), 0.33 eV (12.1%) in 16 shifts between layers (with the right sign in 16 of the 16 of 0.3 eV or more) and 0.42 eV (42% of a typical shift of 1 eV) in 38 lines counted from another element's or from a metal's Fermi level. Our marks are 25% with nine right signs in ten for each of the first two groups, and 0.5 eV for the third. By those, the first misses. Without GeO₂'s values, whose miss led us to change Ge's PAW file, the first group was 0.29 eV (26.6%) off, and the first misses. 49 more measured values have no calculated one. A measured peak's assignment to a bonding is itself often inferred, and some were measured on another shell, as Ga's and Ge's 3d. As a test of the frozen core, HSE06's shifts between gas molecules were set against all-electron ΔSCF in PySCF: N 1s was, on average over 5 shifts, 0.07 eV (2%) off. Each value is one atom's, in one small model, and atoms of one bonding differ by a few tenths of an eV in a glass. The core is frozen but for the hole."], "members": [{"member": "a vacancy of N (built at N230), 6.1 Å into the Al₀.₂₅Ga₀.₇₅N from interface 1: N226, 3.1 Å from the defect's centre, with bonds to three Ga and one Al", "HSE06": 0.0, "r²SCAN": -0.01, "PBEsol": -0.01}, {"member": "a vacancy of N (built at N266), 4.1 Å into the Al₀.₂₅Ga₀.₇₅N from interface 2: N263, 3.3 Å from the defect's centre, with bonds to three Ga and one Al", "HSE06": -0.19, "r²SCAN": -0.18, "PBEsol": -0.17}, {"member": "a vacancy of N (built at N294), 1.6 Å into the Al₀.₂₅Ga₀.₇₅N from interface 2: N290, 3.1 Å from the defect's centre, with bonds to three Ga and one Al", "HSE06": 0.0, "r²SCAN": -0.01, "PBEsol": -0.01}, {"member": "a vacancy of N (built at N3), 0.9 Å into the GaN from interface 2: N259, 5.1 Å from the defect's centre, with bonds to three Ga and one Al", "HSE06": 0.05, "r²SCAN": 0.04, "PBEsol": 0.05}, {"member": "a vacancy of N (built at N39), 3.6 Å into the GaN from interface 2: N43, 3.2 Å from the defect's centre, with bonds to four Ga", "HSE06": -0.13, "r²SCAN": -0.13, "PBEsol": -0.13}, {"member": "a vacancy of N (built at N67), 6.2 Å into the GaN from interface 2: N78, 3.2 Å from the defect's centre, with bonds to four Ga", "HSE06": -0.14, "r²SCAN": -0.14, "PBEsol": -0.13}], "agreement": {"margin": 0.1, "all methods": {"on_each_member's_sign": {"agree": 3, "disagree": 0, "too_close_to_tell": 3}, "on_each_pair's_order": {"agree": 9, "disagree": 0, "too_close_to_tell": 6}}, "r²SCAN against HSE06": {"on_each_member's_sign": {"agree": 3, "disagree": 0, "too_close_to_tell": 3}, "on_each_pair's_order": {"agree": 9, "disagree": 0, "too_close_to_tell": 6}, "mean_difference": -0.00333, "mean_absolute_difference_as_percent_of_the_mean_size": null, "mean_absolute_difference_in_changes_between_members_as_percent_of_their_mean_size": 8.0}, "PBEsol against HSE06": {"on_each_member's_sign": {"agree": 3, "disagree": 0, "too_close_to_tell": 3}, "on_each_pair's_order": {"agree": 9, "disagree": 0, "too_close_to_tell": 6}, "mean_difference": 0.00167, "mean_absolute_difference_as_percent_of_the_mean_size": null, "mean_absolute_difference_in_changes_between_members_as_percent_of_their_mean_size": 12.0}}}, {"quantity": "the change that the defect makes in an atom's N 1s binding energy, in eV, with the defect in charge +3", "methods_and_checks": ["XPS binding energies by ΔSCF in VASP 6.6.1, with plane waves to 420 eV and PAW potentials, in the screened hybrid HSE06, the meta-GGA r²SCAN and the GGA PBEsol, each self-consistent. A binding energy is the total energy with one core electron taken from one atom, less the ground state's, with the atoms held. The valence electrons relax about the hole. The hole is spherical and has no spin, and the other core electrons are frozen, so there are no multiplets, spin–orbit splittings, satellites or widths. The structures were relaxed beforehand in our DFT code's HSE06. The runs have the one k-point (¼, ¼, ¼). The electron leaves the cell, and the hole's periodic images are removed by this study's own solution of Komsa and Pasquarello's model, with the layers' calculated optical permittivities. That leaves a lone hole at its nearest interface, with the thick layer on each side going on for ever, and with any layer of under 8.5 Å between them as it is. No layer has free carriers. The defect has the lowest form that a search found near its site, from starts that were built by rule or proposed by learned potentials. It's named as it was built, and its bonds show what it became. Only a few of the added and near atoms have a hole. Most near ones were picked for a bond to an added atom or for the largest change of their potential in our DFT code, so they aren't typical. Each charge has the spin that a search for lower electronic states found in our DFT code, and keeps it with the hole. Of the charges that stayed at the defect, those given are up to three that HSE06 has lowest as the Fermi level crosses the gap of GaN, with the one at its top, and the neutral one of a bare O vacancy. None under −4 was tried, and those over +4 only for some impurities and added protons. The defect's own images are removed by that model too, with static permittivities, and its cell is lined up with the clean stack at the far atoms. Each binding energy is calculated as a difference from the same line in a gas, and put on an absolute scale by the measured N 1s at 405.56 eV in NH₃ (as given in Huang, J. Chem. Theory Comput., 20, 7990, 2024). A shift uses no measured value. The valence edge of GaN is its bulk's, at the layer's middle in the clean stack, in each functional's own bands, and a crystal's includes spin–orbit coupling. Its distance from this cell's last filled level is our DFT code's, with r²SCAN's for PBEsol. A measurement from the Fermi level is higher by that level's height over the edge. Against measurements, this study's HSE06 values (r²SCAN's at metals) were off on average by 0.32 eV (28.4%) in 55 shifts of atoms at interfaces or defects (with the right sign in 50 of the 51 of 0.3 eV or more), 0.33 eV (12.1%) in 16 shifts between layers (with the right sign in 16 of the 16 of 0.3 eV or more) and 0.42 eV (42% of a typical shift of 1 eV) in 38 lines counted from another element's or from a metal's Fermi level. Our marks are 25% with nine right signs in ten for each of the first two groups, and 0.5 eV for the third. By those, the first misses. Without GeO₂'s values, whose miss led us to change Ge's PAW file, the first group was 0.29 eV (26.6%) off, and the first misses. 49 more measured values have no calculated one. A measured peak's assignment to a bonding is itself often inferred, and some were measured on another shell, as Ga's and Ge's 3d. As a test of the frozen core, HSE06's shifts between gas molecules were set against all-electron ΔSCF in PySCF: N 1s was, on average over 5 shifts, 0.07 eV (2%) off. Each value is one atom's, in one small model, and atoms of one bonding differ by a few tenths of an eV in a glass. The core is frozen but for the hole."], "members": [{"member": "a vacancy of N (built at N230), 6.1 Å into the Al₀.₂₅Ga₀.₇₅N from interface 1: N226, 3.2 Å from the defect's centre, with bonds to three Ga and one Al", "HSE06": 1.33, "r²SCAN": 1.26, "PBEsol": 1.16}, {"member": "a vacancy of N (built at N266), 4.1 Å into the Al₀.₂₅Ga₀.₇₅N from interface 2: N263, 3.3 Å from the defect's centre, with bonds to three Ga and one Al", "HSE06": 1.36, "r²SCAN": 1.29, "PBEsol": 1.19}, {"member": "a vacancy of N (built at N294), 1.6 Å into the Al₀.₂₅Ga₀.₇₅N from interface 2: N290, 3.2 Å from the defect's centre, with bonds to three Ga and one Al", "HSE06": 1.34, "r²SCAN": 1.26, "PBEsol": 1.16}, {"member": "a vacancy of N (built at N3), 0.9 Å into the GaN from interface 2: N259, 5.0 Å from the defect's centre, with bonds to three Ga and two Al", "HSE06": 1.32, "r²SCAN": 1.28, "PBEsol": 1.22}, {"member": "a vacancy of N (built at N39), 3.6 Å into the GaN from interface 2: N43, 3.2 Å from the defect's centre, with bonds to four Ga", "HSE06": 1.3, "r²SCAN": 1.23, "PBEsol": 1.12}, {"member": "a vacancy of N (built at N67), 6.2 Å into the GaN from interface 2: N78, 3.2 Å from the defect's centre, with bonds to four Ga", "HSE06": 1.3, "r²SCAN": 1.22, "PBEsol": 1.14}], "agreement": {"margin": 0.1, "all methods": {"on_each_member's_sign": {"agree": 6, "disagree": 0}, "on_each_pair's_order": {"agree": 0, "disagree": 0, "too_close_to_tell": 15}}, "r²SCAN against HSE06": {"on_each_member's_sign": {"agree": 6, "disagree": 0}, "on_each_pair's_order": {"agree": 0, "disagree": 0, "too_close_to_tell": 15}, "mean_difference": -0.0683, "mean_absolute_difference_as_percent_of_the_mean_size": 5.2, "mean_absolute_difference_in_changes_between_members_as_percent_of_their_mean_size": null}, "PBEsol against HSE06": {"on_each_member's_sign": {"agree": 6, "disagree": 0}, "on_each_pair's_order": {"agree": 0, "disagree": 0, "too_close_to_tell": 15}, "mean_difference": -0.16, "mean_absolute_difference_as_percent_of_the_mean_size": 12.1, "mean_absolute_difference_in_changes_between_members_as_percent_of_their_mean_size": null}}}, {"quantity": "the change that the defect makes in an atom's N 1s binding energy, in eV, with the defect in charge +1", "methods_and_checks": ["XPS binding energies by ΔSCF in VASP 6.6.1, with plane waves to 420 eV and PAW potentials, in the screened hybrid HSE06, the meta-GGA r²SCAN and the GGA PBEsol, each self-consistent. A binding energy is the total energy with one core electron taken from one atom, less the ground state's, with the atoms held. The valence electrons relax about the hole. The hole is spherical and has no spin, and the other core electrons are frozen, so there are no multiplets, spin–orbit splittings, satellites or widths. The structures were relaxed beforehand in our DFT code's HSE06. The runs have the one k-point (¼, ¼, ¼). The electron leaves the cell, and the hole's periodic images are removed by this study's own solution of Komsa and Pasquarello's model, with the layers' calculated optical permittivities. That leaves a lone hole at its nearest interface, with the thick layer on each side going on for ever, and with any layer of under 8.5 Å between them as it is. No layer has free carriers. The defect has the lowest form that a search found near its site, from starts that were built by rule or proposed by learned potentials. It's named as it was built, and its bonds show what it became. Only a few of the added and near atoms have a hole. Most near ones were picked for a bond to an added atom or for the largest change of their potential in our DFT code, so they aren't typical. Each charge has the spin that a search for lower electronic states found in our DFT code, and keeps it with the hole. Of the charges that stayed at the defect, those given are up to three that HSE06 has lowest as the Fermi level crosses the gap of GaN, with the one at its top, and the neutral one of a bare O vacancy. None under −4 was tried, and those over +4 only for some impurities and added protons. The defect's own images are removed by that model too, with static permittivities, and its cell is lined up with the clean stack at the far atoms. Each binding energy is calculated as a difference from the same line in a gas, and put on an absolute scale by the measured N 1s at 405.56 eV in NH₃ (as given in Huang, J. Chem. Theory Comput., 20, 7990, 2024). A shift uses no measured value. The valence edge of GaN is its bulk's, at the layer's middle in the clean stack, in each functional's own bands, and a crystal's includes spin–orbit coupling. Its distance from this cell's last filled level is our DFT code's, with r²SCAN's for PBEsol. A measurement from the Fermi level is higher by that level's height over the edge. Against measurements, this study's HSE06 values (r²SCAN's at metals) were off on average by 0.32 eV (28.4%) in 55 shifts of atoms at interfaces or defects (with the right sign in 50 of the 51 of 0.3 eV or more), 0.33 eV (12.1%) in 16 shifts between layers (with the right sign in 16 of the 16 of 0.3 eV or more) and 0.42 eV (42% of a typical shift of 1 eV) in 38 lines counted from another element's or from a metal's Fermi level. Our marks are 25% with nine right signs in ten for each of the first two groups, and 0.5 eV for the third. By those, the first misses. Without GeO₂'s values, whose miss led us to change Ge's PAW file, the first group was 0.29 eV (26.6%) off, and the first misses. 49 more measured values have no calculated one. A measured peak's assignment to a bonding is itself often inferred, and some were measured on another shell, as Ga's and Ge's 3d. As a test of the frozen core, HSE06's shifts between gas molecules were set against all-electron ΔSCF in PySCF: N 1s was, on average over 5 shifts, 0.07 eV (2%) off. Each value is one atom's, in one small model, and atoms of one bonding differ by a few tenths of an eV in a glass. The core is frozen but for the hole."], "members": [{"member": "a vacancy of N (built at N230), 6.1 Å into the Al₀.₂₅Ga₀.₇₅N from interface 1: N226, 3.2 Å from the defect's centre, with bonds to three Ga and one Al", "HSE06": 0.42, "r²SCAN": 0.39, "PBEsol": 0.36}, {"member": "a vacancy of N (built at N266), 4.1 Å into the Al₀.₂₅Ga₀.₇₅N from interface 2: N263, 3.2 Å from the defect's centre, with bonds to three Ga and one Al", "HSE06": 0.39, "r²SCAN": 0.37, "PBEsol": 0.35}, {"member": "a vacancy of N (built at N294), 1.6 Å into the Al₀.₂₅Ga₀.₇₅N from interface 2: N290, 3.2 Å from the defect's centre, with bonds to three Ga and one Al", "HSE06": 0.42, "r²SCAN": 0.39, "PBEsol": 0.37}, {"member": "a vacancy of N (built at N3), 0.9 Å into the GaN from interface 2: N259, 5.1 Å from the defect's centre, with bonds to three Ga and one Al", "HSE06": 0.37, "r²SCAN": 0.36, "PBEsol": 0.34}, {"member": "a vacancy of N (built at N39), 3.6 Å into the GaN from interface 2: N43, 3.2 Å from the defect's centre, with bonds to four Ga", "HSE06": 0.41, "r²SCAN": 0.38, "PBEsol": 0.36}, {"member": "a vacancy of N (built at N67), 6.2 Å into the GaN from interface 2: N78, 3.2 Å from the defect's centre, with bonds to four Ga", "HSE06": 0.41, "r²SCAN": 0.38, "PBEsol": 0.36}], "agreement": {"margin": 0.1, "all methods": {"on_each_member's_sign": {"agree": 6, "disagree": 0}, "on_each_pair's_order": {"agree": 0, "disagree": 0, "too_close_to_tell": 15}}, "r²SCAN against HSE06": {"on_each_member's_sign": {"agree": 6, "disagree": 0}, "on_each_pair's_order": {"agree": 0, "disagree": 0, "too_close_to_tell": 15}, "mean_difference": -0.025, "mean_absolute_difference_as_percent_of_the_mean_size": 6.2, "mean_absolute_difference_in_changes_between_members_as_percent_of_their_mean_size": null}, "PBEsol against HSE06": {"on_each_member's_sign": {"agree": 6, "disagree": 0}, "on_each_pair's_order": {"agree": 0, "disagree": 0, "too_close_to_tell": 15}, "mean_difference": -0.0467, "mean_absolute_difference_as_percent_of_the_mean_size": 11.6, "mean_absolute_difference_in_changes_between_members_as_percent_of_their_mean_size": null}}}, {"quantity": "the change that the defect makes in an atom's Ga 2p binding energy, in eV, with the defect in charge −1", "methods_and_checks": ["XPS binding energies by ΔSCF in VASP 6.6.1, with plane waves to 420 eV and PAW potentials, in the screened hybrid HSE06, the meta-GGA r²SCAN and the GGA PBEsol, each self-consistent. A binding energy is the total energy with one core electron taken from one atom, less the ground state's, with the atoms held. The valence electrons relax about the hole. The hole is spherical and has no spin, and the other core electrons are frozen, so there are no multiplets, spin–orbit splittings, satellites or widths. The structures were relaxed beforehand in our DFT code's HSE06. The runs have the one k-point (¼, ¼, ¼). The electron leaves the cell, and the hole's periodic images are removed by this study's own solution of Komsa and Pasquarello's model, with the layers' calculated optical permittivities. That leaves a lone hole at its nearest interface, with the thick layer on each side going on for ever, and with any layer of under 8.5 Å between them as it is. No layer has free carriers. The defect has the lowest form that a search found near its site, from starts that were built by rule or proposed by learned potentials. It's named as it was built, and its bonds show what it became. Only a few of the added and near atoms have a hole. Most near ones were picked for a bond to an added atom or for the largest change of their potential in our DFT code, so they aren't typical. Each charge has the spin that a search for lower electronic states found in our DFT code, and keeps it with the hole. Of the charges that stayed at the defect, those given are up to three that HSE06 has lowest as the Fermi level crosses the gap of GaN, with the one at its top, and the neutral one of a bare O vacancy. None under −4 was tried, and those over +4 only for some impurities and added protons. The defect's own images are removed by that model too, with static permittivities, and its cell is lined up with the clean stack at the far atoms. Each binding energy is calculated as a difference from the same line in a gas. A shift uses no measured value. The valence edge of GaN is its bulk's, at the layer's middle in the clean stack, in each functional's own bands, and a crystal's includes spin–orbit coupling. Its distance from this cell's last filled level is our DFT code's, with r²SCAN's for PBEsol. A measurement from the Fermi level is higher by that level's height over the edge. Against measurements, this study's HSE06 values (r²SCAN's at metals) were off on average by 0.32 eV (28.4%) in 55 shifts of atoms at interfaces or defects (with the right sign in 50 of the 51 of 0.3 eV or more), 0.33 eV (12.1%) in 16 shifts between layers (with the right sign in 16 of the 16 of 0.3 eV or more) and 0.42 eV (42% of a typical shift of 1 eV) in 38 lines counted from another element's or from a metal's Fermi level. Our marks are 25% with nine right signs in ten for each of the first two groups, and 0.5 eV for the third. By those, the first misses. Without GeO₂'s values, whose miss led us to change Ge's PAW file, the first group was 0.29 eV (26.6%) off, and the first misses. 49 more measured values have no calculated one. A measured peak's assignment to a bonding is itself often inferred, and some were measured on another shell, as Ga's and Ge's 3d. Of the shifts in the first two groups, Ga's 6 were 0.39 eV (55%) off, too small. As a test of the frozen core, HSE06's shifts between gas molecules were set against all-electron ΔSCF in PySCF: Ga 2p was, on average over 2 shifts, 0.08 eV (5%) too large. Each value is one atom's, in one small model, and atoms of one bonding differ by a few tenths of an eV in a glass. The core is frozen but for the hole."], "members": [{"member": "a vacancy of N (built at N39), 3.6 Å into the GaN from interface 2: Ga51, 1.8 Å from the defect's centre, with bonds to three N and one Ga", "HSE06": -0.84, "r²SCAN": -0.82, "PBEsol": -0.77}, {"member": "a vacancy of N (built at N67), 6.2 Å into the GaN from interface 2: Ga87, 1.8 Å from the defect's centre, with bonds to three N and one Ga", "HSE06": -0.86, "r²SCAN": -0.84, "PBEsol": -0.78}], "agreement": {"margin": 0.1, "all methods": {"on_each_member's_sign": {"agree": 2, "disagree": 0}, "on_each_pair's_order": {"agree": 0, "disagree": 0, "too_close_to_tell": 1}}, "r²SCAN against HSE06": {"on_each_member's_sign": {"agree": 2, "disagree": 0}, "on_each_pair's_order": {"agree": 0, "disagree": 0, "too_close_to_tell": 1}, "mean_difference": 0.02, "mean_absolute_difference_as_percent_of_the_mean_size": 2.4, "mean_absolute_difference_in_changes_between_members_as_percent_of_their_mean_size": null}, "PBEsol against HSE06": {"on_each_member's_sign": {"agree": 2, "disagree": 0}, "on_each_pair's_order": {"agree": 0, "disagree": 0, "too_close_to_tell": 1}, "mean_difference": 0.075, "mean_absolute_difference_as_percent_of_the_mean_size": 8.8, "mean_absolute_difference_in_changes_between_members_as_percent_of_their_mean_size": null}}}, {"quantity": "the change that the defect makes in an atom's N 1s binding energy, in eV, with the defect in charge −1", "methods_and_checks": ["XPS binding energies by ΔSCF in VASP 6.6.1, with plane waves to 420 eV and PAW potentials, in the screened hybrid HSE06, the meta-GGA r²SCAN and the GGA PBEsol, each self-consistent. A binding energy is the total energy with one core electron taken from one atom, less the ground state's, with the atoms held. The valence electrons relax about the hole. The hole is spherical and has no spin, and the other core electrons are frozen, so there are no multiplets, spin–orbit splittings, satellites or widths. The structures were relaxed beforehand in our DFT code's HSE06. The runs have the one k-point (¼, ¼, ¼). The electron leaves the cell, and the hole's periodic images are removed by this study's own solution of Komsa and Pasquarello's model, with the layers' calculated optical permittivities. That leaves a lone hole at its nearest interface, with the thick layer on each side going on for ever, and with any layer of under 8.5 Å between them as it is. No layer has free carriers. The defect has the lowest form that a search found near its site, from starts that were built by rule or proposed by learned potentials. It's named as it was built, and its bonds show what it became. Only a few of the added and near atoms have a hole. Most near ones were picked for a bond to an added atom or for the largest change of their potential in our DFT code, so they aren't typical. Each charge has the spin that a search for lower electronic states found in our DFT code, and keeps it with the hole. Of the charges that stayed at the defect, those given are up to three that HSE06 has lowest as the Fermi level crosses the gap of GaN, with the one at its top, and the neutral one of a bare O vacancy. None under −4 was tried, and those over +4 only for some impurities and added protons. The defect's own images are removed by that model too, with static permittivities, and its cell is lined up with the clean stack at the far atoms. Each binding energy is calculated as a difference from the same line in a gas, and put on an absolute scale by the measured N 1s at 405.56 eV in NH₃ (as given in Huang, J. Chem. Theory Comput., 20, 7990, 2024). A shift uses no measured value. The valence edge of GaN is its bulk's, at the layer's middle in the clean stack, in each functional's own bands, and a crystal's includes spin–orbit coupling. Its distance from this cell's last filled level is our DFT code's, with r²SCAN's for PBEsol. A measurement from the Fermi level is higher by that level's height over the edge. Against measurements, this study's HSE06 values (r²SCAN's at metals) were off on average by 0.32 eV (28.4%) in 55 shifts of atoms at interfaces or defects (with the right sign in 50 of the 51 of 0.3 eV or more), 0.33 eV (12.1%) in 16 shifts between layers (with the right sign in 16 of the 16 of 0.3 eV or more) and 0.42 eV (42% of a typical shift of 1 eV) in 38 lines counted from another element's or from a metal's Fermi level. Our marks are 25% with nine right signs in ten for each of the first two groups, and 0.5 eV for the third. By those, the first misses. Without GeO₂'s values, whose miss led us to change Ge's PAW file, the first group was 0.29 eV (26.6%) off, and the first misses. 49 more measured values have no calculated one. A measured peak's assignment to a bonding is itself often inferred, and some were measured on another shell, as Ga's and Ge's 3d. As a test of the frozen core, HSE06's shifts between gas molecules were set against all-electron ΔSCF in PySCF: N 1s was, on average over 5 shifts, 0.07 eV (2%) off. Each value is one atom's, in one small model, and atoms of one bonding differ by a few tenths of an eV in a glass. The core is frozen but for the hole."], "members": [{"member": "a vacancy of N (built at N39), 3.6 Å into the GaN from interface 2: N43, 3.2 Å from the defect's centre, with bonds to four Ga", "HSE06": -0.63, "r²SCAN": -0.6, "PBEsol": -0.57}, {"member": "a vacancy of N (built at N67), 6.2 Å into the GaN from interface 2: N78, 3.2 Å from the defect's centre, with bonds to four Ga", "HSE06": -0.62, "r²SCAN": -0.6, "PBEsol": -0.56}], "agreement": {"margin": 0.1, "all methods": {"on_each_member's_sign": {"agree": 2, "disagree": 0}, "on_each_pair's_order": {"agree": 0, "disagree": 0, "too_close_to_tell": 1}}, "r²SCAN against HSE06": {"on_each_member's_sign": {"agree": 2, "disagree": 0}, "on_each_pair's_order": {"agree": 0, "disagree": 0, "too_close_to_tell": 1}, "mean_difference": 0.025, "mean_absolute_difference_as_percent_of_the_mean_size": 4.0, "mean_absolute_difference_in_changes_between_members_as_percent_of_their_mean_size": null}, "PBEsol against HSE06": {"on_each_member's_sign": {"agree": 2, "disagree": 0}, "on_each_pair's_order": {"agree": 0, "disagree": 0, "too_close_to_tell": 1}, "mean_difference": 0.06, "mean_absolute_difference_as_percent_of_the_mean_size": 9.6, "mean_absolute_difference_in_changes_between_members_as_percent_of_their_mean_size": null}}}]}